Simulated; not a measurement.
{"series": "H in place of O, in a stack of monoclinic HfO₂(001) between Ti₃AlC(001) electrodes, by its depth", "what_changes": "its depth", "about": "These values are gathered from the members' own records, and the series may have further members that aren't given here. A pair of members is compared in the methods that have both. The methods disagree on it if two put it in opposite orders, each by more than any stated margin, and it's otherwise too close to tell if one is within that margin. Signs are counted likewise. A percentage is null where the mean size is within the margin. Agreement between methods doesn't show that they're right.", "quantities": [{"quantity": "the formation energy at the electrode's Fermi level, with atoms from their elements, in eV", "methods_and_checks": ["Plane-wave PAW DFT, with waves that fade out about a cutoff of 510 eV and end at 561, a shifted 2×2×1 k-mesh and 0.2 eV of Gaussian smearing, extrapolated to none. The meta-GGA r²SCAN relaxed all the atoms, and so did the screened hybrid HSE06 for a defect that was put over 3.5 Å into the oxide. The other values, with the meta-GGA LAK's and the GGA PBEsol's, are single points on r²SCAN's structures. Each functional's last run had a search for lower electronic states, and a free spin unless a note says otherwise. A hybrid gives the oxide the widest gap of these, and is the least suited to the metal. Against 10 measured barriers for electrons, in stacks with stoichiometric interfaces, HSE06 was 1.34 eV off on average (42% of their size), mostly too low. That failed our check, as it did no better between like cases than predicting no change. Against 8 measured barriers for electrons, in stacks with oxidised interfaces, HSE06 was 0.80 eV off on average (25% of their size), mostly too low. That failed our check, as it did no better between like cases than predicting no change. A defect's shift of the barrier had the measured sign in 9 of 9 cases in HSE06, as a median over sites, though 7 of those medians were under 0.1 eV. No formation energy or size of a shift was checked. The cell is neutral, so any charge on the defect comes from the electrodes, whose Fermi level sets it. Every value is for this cell's 7.5 × 10¹³ defects per cm², with no correction to a lone defect. Inside the oxide that density favours smaller charges, lowers a positive defect's levels and raises a negative one's. No value has vibrations or temperature."], "members": [{"member": "1.6 Å from the electrode's outer plane at interface 1, where O105 had two Hf and one Ti", "note": "In PBEsol the oxide's inner atoms hold a little charge at the Fermi level, in the tails of the electrode's states or in states of their own. With a free spin HSE06 makes a false magnet of this electrode (0.12 μB on its average atom), so its values here have no spin. In LAK and r²SCAN the spins of far atoms differ from the clean stack's, which adds noise to that energy.", "HSE06": 4.52, "LAK": 4.45, "r²SCAN": 4.65, "PBEsol": 4.43}, {"member": "8.7 Å from the electrode's outer plane at interface 1, in the monoclinic HfO₂, where O180 had three Hf", "note": "Its charge state is +1 in HSE06, LAK and r²SCAN. With a free spin HSE06 makes a false magnet of this electrode (0.12 μB on its average atom), so its values here have no spin. In LAK and r²SCAN the spins of far atoms differ from the clean stack's, which adds noise to that energy.", "HSE06": 5.83, "LAK": 5.84, "r²SCAN": 5.94}], "agreement": {"margin": 0.05, "all methods": {"on_each_member's_sign": {"agree": 2, "disagree": 0}, "on_each_pair's_order": {"agree": 1, "disagree": 0}}, "LAK against HSE06": {"on_each_member's_sign": {"agree": 2, "disagree": 0}, "on_each_pair's_order": {"agree": 1, "disagree": 0}, "mean_difference": -0.03, "mean_absolute_difference_as_percent_of_the_mean_size": 0.8, "mean_absolute_difference_in_changes_between_members_as_percent_of_their_mean_size": 6.1}, "r²SCAN against HSE06": {"on_each_member's_sign": {"agree": 2, "disagree": 0}, "on_each_pair's_order": {"agree": 1, "disagree": 0}, "mean_difference": 0.12, "mean_absolute_difference_as_percent_of_the_mean_size": 2.3, "mean_absolute_difference_in_changes_between_members_as_percent_of_their_mean_size": 1.5}}}]}